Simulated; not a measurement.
{"title": "Mg in place of Ga, by its depth in GaAs(110)", "sort": "surface segregation", "process": "epitaxy on GaAs from the vapour, or its doping, pretreatment or contamination", "equation": "Mg (deep) + Ga (shallow) → Mg (shallow) + Ga (deep)", "surface": "GaAs(110): unreconstructed, and the face of cleavage rather than the usual one of growth. It is clean.", "series": [{"series": "surface segregation, as the dopant changes (its sublattice: cation sites; crystal: GaAs; face: (110); cover: none)", "what_changes": "the dopant", "here": "Mg"}, {"series": "surface segregation, as the face changes (dopant: Mg; its sublattice: cation sites; crystal: GaAs; cover: none)", "what_changes": "the face", "here": "(110)"}, {"series": "surface segregation, as the crystal changes (dopant: Mg; its sublattice: cation sites; face: (110); cover: none)", "what_changes": "the crystal", "here": "GaAs"}], "method": {"slab": "The slab has 9 atomic layers, and was built at the bulk's r²SCAN+rVV10 lattice constants. Its lowest layer is held, as is the underside's ending of H. The top's reconstruction and cover were chosen, and weren't tested against others. The dopant was relaxed from the lattice's sites. No other form, such as an interstitial, was searched for. For this record DFT relaxed all but the 24 held atoms of the slab's 120 (Ga₅₃MgAs₅₄H₁₂), in a periodic cell of 11.98 by 11.30 Å at 90° (1.35 nm²) that is 30 Å high.", "dft": "Plane-wave PAW DFT in our DFT code, with a cutoff of 510 eV (around which the plane waves fade out), a 2×2 mesh of k-points shifted from Γ by 0.5 and 0.5 of a step, Gaussian smearing of 0.02 eV and a dipole correction. Structures were converged on r²SCAN+rVV10's own forces, to 0.03 eV/Å unless a doubt says otherwise, by our optimiser, in which a learned potential only chooses the next point. Each energy is then a single point with a search for lower electronic states, magnetic ones included. The values in HSE06-D3(BJ), rev-vdW-DF2 and RPBE are such single points on r²SCAN+rVV10's structures, and not those methods' own minima or saddles. RPBE has no dispersion term, so can put a state that dispersion binds, as it does a large adsorbed molecule, far too high.", "search": "Each slab was relaxed by DFT from the built lattice, with no search for rebuilt forms, so a lower form may exist."}, "known_errors": ["This sort of step missed our check against measurements. Against 6 measured segregation enthalpies on Si(001) and Ge(001), r²SCAN+rVV10 was off by 0.29 eV on average (53% of their mean size), and too low in 4. On the same structures the error was 0.30 eV (53%) in HSE06-D3(BJ), 0.26 eV (47%) in rev-vdW-DF2, 0.28 eV (51%) in RPBE. Of 9 differences over 0.3 eV between those cases, r²SCAN+rVV10 had the right sign in 8, and was off by 0.39 eV (72%) on average. The references are all one laboratory's, from growth that may not have reached equilibrium, and no compound was checked.", "On our structures, mostly of non-metals, VASP's single points repeated 133 of r²SCAN+rVV10's barriers to 0.008 eV on average (1% of their mean size), and 159 reaction energies to 0.012 eV (1%). A finer k-mesh moved such values by under 0.01 eV on average (under 1%), and by 0.17 eV at most.", "Segregation energies can depend more on the k-mesh than that average, where the dopant gives a carrier. A dopant can also give its carrier to the surface's own states, and its energy then needn't have levelled off by the deep reference's layer.", "Energies are electronic ones, extrapolated to no smearing, with no zero-point, thermal or entropy terms and no spin–orbit coupling. They hold for this slab and coverage, and the slab's size wasn't varied for this case."], "values": [{"quantity": "segregation energy to the top atomic layer", "definition": "The neutral slab's energy with the Mg atom there, less that with it in the sixth atomic layer, so it's negative where the shallower site is favoured. There is one Mg atom to 135 Å² of the face, so neither state is the dilute bulk's.", "eV": {"r²SCAN+rVV10": -0.17, "HSE06-D3(BJ)": -0.18, "rev-vdW-DF2": -0.09, "RPBE": -0.06}, "agreement": "The slab's 3 methods with dispersion agree on the sign, and span 0.09 eV, or 53% of r²SCAN+rVV10's value. RPBE, without dispersion, has the same sign as r²SCAN+rVV10."}, {"quantity": "segregation energy to the second atomic layer", "definition": "As for the value before, at this site.", "eV": {"r²SCAN+rVV10": -0.18, "HSE06-D3(BJ)": -0.17, "rev-vdW-DF2": -0.15, "RPBE": -0.18}, "agreement": "The slab's 3 methods with dispersion agree on the sign, and span 0.03 eV, or 17% of r²SCAN+rVV10's value. RPBE, without dispersion, has the same sign as r²SCAN+rVV10."}, {"quantity": "segregation energy to the third atomic layer", "definition": "As for the value before, at this site.", "eV": {"r²SCAN+rVV10": -0.03, "HSE06-D3(BJ)": -0.03, "rev-vdW-DF2": 0.01, "RPBE": 0.02}, "agreement": "The slab's 3 methods with dispersion lie on both sides of zero, and span 0.04 eV."}, {"quantity": "segregation energy to the fourth atomic layer", "definition": "As for the value before, at this site.", "eV": {"r²SCAN+rVV10": -0.01, "HSE06-D3(BJ)": -0.02, "rev-vdW-DF2": -0.01, "RPBE": -0.01}, "agreement": "The slab's 3 methods with dispersion agree on the sign, and span 0.01 eV."}], "notes": ["HSE06-D3(BJ)'s values are less sure, since the program warned of the state “Mg in the top atomic layer”, the state “Mg in the second atomic layer”, the state “Mg in the third atomic layer”, the state “Mg in the fourth atomic layer” and the state “Mg in the sixth atomic layer” (gap may close).", "In HSE06-D3(BJ) the atoms' moments differ much from r²SCAN+rVV10's in the state “Mg in the fourth atomic layer” and the state “Mg in the sixth atomic layer”."], "states": {"about": "All of these are r²SCAN+rVV10's, unless a key names another method. An atom's number is its place in the cell, and a bonded neighbour is any atom within about 1.3 times the sum of the covalent radii, which at a saddle can be a mere contact. Atoms' moments are Hirshfeld's. A slab's gap and edges are those of the whole thin slab at its k-points, surface states and underside included, so they aren't the material's own. Those points omit Γ, so they can overstate even the slab's gap, and serve only to compare states. The dipole is the whole cell's, and is positive where its positive end is on top.", "each": [{"state": "Mg in the top atomic layer", "formula": "Ga₅₃MgAs₅₄H₁₂", "forms_relaxed_by_dft": 1, "bonded_neighbours_Å": {"Mg5": "As17 2.56, As3 2.57, As2 2.57"}, "bader_charges_e": {"Mg5": 1.55}, "moments_muB": {"cell": 0.99, "As3": 0.13, "As2": 0.12}, "gap_eV": {"r²SCAN+rVV10": 0.07, "HSE06-D3(BJ)": 0.12}, "band_edges_from_the_vacuum_eV": {"HSE06-D3(BJ)": {"highest_filled": -5.5, "lowest_empty": -5.38}}, "dipole_e_Å": -0.24, "positions_Å": "As2 3.85 1.03 23.57; As3 8.13 1.04 23.56; Mg5 5.98 2.37 23.07; As17 5.99 4.18 21.27"}, {"state": "Mg in the second atomic layer", "formula": "Ga₅₃MgAs₅₄H₁₂", "forms_relaxed_by_dft": 1, "bonded_neighbours_Å": {"Mg14": "As22 2.56, As23 2.57, As2 2.62, As26 2.63"}, "bader_charges_e": {"Mg14": 1.59}, "moments_muB": {"cell": 0.57}, "gap_eV": {"r²SCAN+rVV10": 0.02, "HSE06-D3(BJ)": 0.09}, "dipole_e_Å": -0.37, "positions_Å": "As2 3.99 1.47 23.83; Mg14 3.99 0.07 21.61; As22 1.98 -1.49 21.26; As23 6.00 -1.49 21.26; As26 3.99 1.33 19.30"}, {"state": "Mg in the third atomic layer", "formula": "Ga₅₃MgAs₅₄H₁₂", "forms_relaxed_by_dft": 1, "bonded_neighbours_Å": {"Mg29": "As41 2.53, As26 2.55, As27 2.55, As17 2.56"}, "bader_charges_e": {"Mg29": 1.59}, "moments_muB": {"cell": 0.5}, "gap_eV": {"r²SCAN+rVV10": 0.02, "HSE06-D3(BJ)": 0.09}, "dipole_e_Å": -0.25, "positions_Å": "As17 5.99 4.26 21.38; As26 3.94 1.28 19.29; As27 8.04 1.27 19.29; Mg29 5.99 2.79 19.29; As41 5.99 4.21 17.20"}, {"state": "Mg in the fourth atomic layer", "formula": "Ga₅₃MgAs₅₄H₁₂", "forms_relaxed_by_dft": 1, "bonded_neighbours_Å": {"Mg38": "As26 2.53, As46 2.53, As47 2.53, As50 2.54"}, "bader_charges_e": {"Mg38": 1.59}, "gap_eV": {"r²SCAN+rVV10": 0.0, "HSE06-D3(BJ)": 0.08}, "dipole_e_Å": -0.19, "positions_Å": "As26 3.99 1.38 19.38; Mg38 3.99 -0.05 17.30; As46 1.94 -1.54 17.25; As47 6.04 -1.54 17.25; As50 3.99 1.38 15.19"}, {"state": "Mg in the sixth atomic layer", "formula": "Ga₅₃MgAs₅₄H₁₂", "forms_relaxed_by_dft": 1, "bonded_neighbours_Å": {"Mg62": "As70 2.53, As50 2.53, As74 2.54, As71 2.54"}, "bader_charges_e": {"Mg62": 1.59}, "gap_eV": {"r²SCAN+rVV10": 0.0, "HSE06-D3(BJ)": 0.08}, "dipole_e_Å": -0.03, "positions_Å": "As50 3.99 1.39 15.35; Mg62 3.99 -0.06 13.27; As70 1.94 -1.55 13.28; As71 6.04 -1.55 13.28; As74 3.99 1.37 11.18"}]}, "run_times": ["r²SCAN+rVV10 relaxation in our DFT code, with the learned potential PET-MAD choosing the steps, 5 runs (120 atoms): 316 to 1,978 s each on 32 vCPUs (AMD EPYC, Intel Xeon).", "r²SCAN+rVV10 single point in our DFT code, with a search for lower electronic states, 5 runs (120 atoms): 229 to 726 s each on 32 vCPUs (AMD EPYC, Intel Xeon).", "rev-vdW-DF2 single point in our DFT code, with a search for lower electronic states, 5 runs (120 atoms): 154 to 317 s each on 32 vCPUs (AMD EPYC, Intel Xeon).", "RPBE single point in our DFT code, with a search for lower electronic states, 5 runs (120 atoms): 140 to 278 s each on 32 vCPUs (AMD EPYC, Intel Xeon).", "HSE06-D3(BJ) single point in our DFT code, with a search for lower electronic states, 5 runs (120 atoms): 492 to 920 s each on 60 vCPUs (AMD EPYC)."]}